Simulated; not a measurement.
{"formula": "CaMg3Al8", "space_group": "P3m1", "property": "plasma frequency and Fermi velocity", "method": {"name": "r²SCAN", "program": "The DFT code and BoltzTraP2 26.3.1", "known_error": "In our tests on 28 metals, its plasma frequencies missed the measured ones by 13% in the median and were mostly too high, most of all in the magnets Fe and FeSn, at 1.7 and 2.6 times the measured."}, "notes": ["BoltzTraP2 interpolated the bands from 806 irreducible k-points. The sums over the Fermi surface are at 300 K, without spin–orbit coupling. The plasma frequency is Drude's, unscreened. All electrons are taken to have one mean free path λ, which isn't calculated. Correlations that make electrons heavier are left out."], "structure": {"cell": {"a": 5.473, "c": 8.827}, "sites": [["Ca", "1a", 0, 0, 0], ["Mg", "1a", 0, 0, 0.3771], ["Mg", "1b", "1/3", "2/3", 0.5009], ["Mg", "1b", "1/3", "2/3", 0.863], ["Al", "1c", "2/3", "1/3", 0.4404], ["Al", "1c", "2/3", "1/3", 0.9368], ["Al", "3d", 0.4963, 0.5037, 0.1923], ["Al", "3d", 0.8374, 0.1626, 0.6826]], "relaxed_in": "r²SCAN", "starting_structure": "a calculated one from the Alexandria database"}, "values": {"plasma_frequency_eV": 5.33, "rms_fermi_velocity_1e5_m_per_s": 7.62, "resistivity_times_mean_free_path_1e-16_ohm_m2": 14.0, "lowest_plasma_frequency_eV": 4.62, "highest_plasma_frequency_eV": 5.65, "resistivity_times_mean_free_path_along_best_axis_1e-16_ohm_m2": 12.6, "resistivity_times_mean_free_path_along_worst_axis_1e-16_ohm_m2": 17.9}, "ground_state": {"method": "r²SCAN", "program": "dft", "energy_above_hull_meV_per_atom": 7, "magnetic_order": "none"}, "notes_on_the_results": {"notes": ["The plasma frequency is 5.65 eV in the ab plane and 4.62 along c, with a root mean square of 5.33. On their own k-mesh, these sums have 0.36 states per eV and atom at the Fermi level.", "The resistivity times λ is 12.6 × 10⁻¹⁶ Ω m² in the ab plane and 17.9 along c, with a harmonic mean of 14.0."]}, "run_times": {"this_property": ["r²SCAN single point with band energies, 7 runs (12 atoms, 243 k-points): from 11 s (bands at 54 k-points) to 32 s (bands at 806 k-points) on 16 vCPUs (AMD EPYC), summing to 2.2 min.", "BoltzTraP2, band interpolation and Boltzmann transport, 4 runs (12 atoms, 9 bands): from 6 s (54 irreducible k-points) to 15 s (806 irreducible k-points) on 4 vCPUs (Intel Xeon), summing to 38 s.", "Together these used 38 vCPU-minutes."]}}